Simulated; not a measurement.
{"formula": "BaSr(SO4)2", "space_group": "P-3m1", "property": "band gap under pressure", "method": {"name": "r²SCAN, from cells of slightly less and more volume with the shape and atoms relaxed, at 0 K", "program": "dft", "known_error": "In our tests of r²SCAN on nine mostly stiff crystals without moments, the gap's dE/d ln V was on average 1.0 eV from the measured one and its dE/dP 7 meV per GPa, though a soft crystal's error per GPa can be many times that."}, "notes": ["The remaining notes are on the crystal's structure and ground state.", "The gap in r²SCAN is typically 20 to 30% too narrow, by our tests."], "caution": "Some of these results are doubtful; see the notes after them.", "structure": {"cell": {"a": 5.41, "c": 8.032}, "sites": [["Ba", "1a", 0, 0, 0], ["Sr", "1b", 0, 0, 0.5], ["S", "2d", "1/3", "2/3", 0.2185], ["O", "2d", "1/3", "2/3", 0.035], ["O", "6i", 0.1845, 0.8155, 0.2806]], "relaxed_in": "r²SCAN", "starting_structure": "a calculated one from the Alexandria database"}, "values": {"gap_slope_with_pressure_meV_per_GPa": 17.9, "gap_slope_with_log_volume_eV": -0.95, "least_direct_gap_slope_with_log_volume_eV": -0.95, "hydrostatic_bulk_modulus_GPa": 52.9}, "ground_state": {"method": "r²SCAN", "program": "dft", "energy_above_hull_meV_per_atom": 62, "band_gap_eV": 5.64, "magnetic_order": "none"}, "notes_on_the_results": {"notes": ["With 2% less and more volume (steps of 0.02 in ln V), and the shape and atoms relaxed, the pressure changes by +1.11 and −1.00 GPa, which is a bulk modulus of 52.9 GPa. Each 1% of volume changes a by 0.31% and c by 0.38%.", "The r²SCAN gap changes by +18 meV when squeezed and by −20 meV when stretched, so dE/d ln V is −0.95 eV and dE/dP is 17.9 meV per GPa.", "The gap stays direct, so the least direct gap has nearly the same slope.", "A slope of under 1 eV in the volume is within the method's error, so even its sign is unsure."]}, "run_times": {"this_property": ["r²SCAN relaxation in a fixed cell, 5 runs (12 atoms, 240 k-points): from 8 s (3 steps) to 12 s (5 steps) on 16 vCPUs (AMD EPYC), summing to 49 s.", "r²SCAN single point with band energies, 3 runs (12 atoms, 75 k-points): from 10 s to 12 s (both of those: bands at 29 k-points) on 4 vCPUs (AMD EPYC), summing to 33 s.", "Together these used 15 vCPU-minutes."]}}